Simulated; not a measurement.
{"formula": "CdIn2SnAs4", "space_group": "I-42m", "property": "effective masses", "method": {"name": "HSE06 with spin–orbit coupling and without phonons, as the bare bands' conductivity masses, averaged over each edge's carriers at 300 K", "program": "dft"}, "caution": "Some of these results are doubtful; see the notes after them.", "values": {"electron_mass_mₑ": 0.029, "electron_mass_in_the_lightest_direction_mₑ": 0.027, "electron_mass_in_the_heaviest_direction_mₑ": 0.03, "electron_density_of_states_mass_mₑ": 0.024, "effective_density_of_conduction_states_at_300_K_per_cm3": 9.5e+16, "hole_mass_mₑ": 0.44, "hole_mass_in_the_lightest_direction_mₑ": 0.39, "hole_mass_in_the_heaviest_direction_mₑ": 0.48, "hole_density_of_states_mass_mₑ": 0.38, "effective_density_of_valence_states_at_300_K_per_cm3": 5.9e+18}, "structure": {"cell": {"a": 6.1, "c": 12.062}, "sites": [["Cd", "2a", 0, 0, 0], ["In", "4d", 0, 0.5, 0.25], ["Sn", "2b", 0, 0, 0.5], ["As", "8i", 0.2481, 0.2481, 0.3757]], "relaxed_in": "r²SCAN+rVV10", "starting_structure": "a calculated one, made by putting other elements into a structure from the Materials Project or the Crystallography Open Database and relaxing it with the learned potential PET-OMat"}, "ground_state": {"method": "r²SCAN+rVV10", "program": "dft", "energy_above_hull_meV_per_atom": 1, "magnetic_order": "none"}, "notes_on_the_results": {"notes": ["Electrons at 300 K, from the DFT code's levels in HSE06, with spin–orbit coupling. The sums are on a k-mesh of 485,184 points, which is filled where there are carriers. HSE06's levels were found at 47 distinct points, and give a gap of 0.25 eV. The electrons lie in one valley at Γ.", "Over all their valleys, the conductivity mass is 0.030 mₑ in the ab plane and 0.027 along c, with a harmonic mean of 0.029. The density-of-states mass is 0.024 mₑ, and so the complexity factor is 0.8, which is that mass over the conductivity mass's harmonic mean in all three directions, both unrounded, to the power 3/2. Among the calculated states within 0.1 eV of the edge, the next band lies at least 1.55 eV higher at the same wavevector.", "The least direct gap is only 0.25 eV. Light masses often go nearly as that gap, and then share HSE06's error in it. Their mean at 300 K can be well above the mass at the edge itself.", "Holes at 300 K, from the DFT code's levels in HSE06, with spin–orbit coupling. The sums are on a k-mesh of 32,400 points, which is filled where there are carriers. HSE06's levels were found at 157 distinct points, and give a gap of 0.25 eV. The holes lie in one valley at Γ.", "Over all their valleys, the conductivity mass is 0.48 mₑ in the ab plane and 0.39 along c, with a harmonic mean of 0.44. The density-of-states mass is 0.38 mₑ, and so the complexity factor is 0.8, which is that mass over the conductivity mass's harmonic mean in all three directions, both unrounded, to the power 3/2. Among the calculated states within 0.1 eV of the edge, the next band lies at least 0.05 eV lower at the same wavevector.", "The remaining notes are on the crystal's structure and ground state.", "The ground state's bands, in r²SCAN+rVV10, touch or overlap only slightly, and that functional can close a real gap."], "on_the_method": {"known_error": "We have no test on so narrow a gap, and in our tests on 15 crystals without moments and with gaps over 1 eV, HSE06's electron masses were typically 10% from the measured ones, while holes' are less sure."}}, "run_times": {"this_property": ["HSE06 single point (8 atoms, 75 k-points): 29 s on 16 vCPUs (AMD EPYC).", "HSE06 single point with band energies, 2 runs (8 atoms, 75 k-points, bands at 3 k-points): 60 to 70 s each on 16 vCPUs (AMD EPYC).", "r²SCAN single point with band energies, 2 runs (8 atoms, 32 k-points, bands at 38 k-points): 15 to 16 s each on 4 vCPUs (AMD EPYC).", "r²SCAN+SOC single point with band energies, 2 runs (8 atoms, 32 k-points, bands at 38 k-points): 36 to 47 s each on 16 vCPUs (AMD EPYC).", "HSE06+SOC single point with band energies, 28 runs (8 atoms, 32 k-points): from 1.7 min (bands at 1 k-point) to 18 min (bands at 12 k-points) on 16 vCPUs (AMD EPYC), summing to 3.5 h.", "Together these used 57 vCPU-hours."]}}